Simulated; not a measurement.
{"formula": "C15H10F3NO2", "space_group": "P2_1", "property": "refractive index and optical absorption", "method": {"name": "r²SCAN+rVV10 by independent particles, moved to HSE06's gap, without excitons, local fields, phonons or spin–orbit coupling", "program": "dft", "known_error": "In our tests on three crystals of molecules or rare-gas atoms the refractive index was 6 to 9% too high, partly because their relaxed cells are denser than the measured ones."}, "notes": ["Local fields, which are strong in a molecule or a molecular ion, would lower the index most along its bonds, and can halve the birefringence, though they hardly changed a carbonate's.", "The onsets rest on HSE06's gap, which is too narrow in such crystals, and leave out excitons, which lower a real edge and so take back much of that error, or reverse it. In our two tests, that gap lay 0.3 and 0.4 eV above the measured edge of absorption.", "Coordinates of k are in the reciprocal axes of the conventional cell.", "The remaining notes are on the crystal's structure and ground state.", "In a crystal of molecules, the gap in r²SCAN+rVV10 was typically 35 to 45% narrower than by G₀W₀ in our tests."], "structure": {"cell": {"a": 8.556, "b": 5.58, "c": 12.506, "beta": 99.79}, "sites": [["C", "2a", 0.017, 0, 0.0975], ["C", "2a", 0.0315, 0.5358, 0.2819], ["C", "2a", 0.0289, 0.6865, 0.8398], ["C", "2a", 0.0839, 0.3426, 0.2184], ["C", "2a", 0.071, 0.4021, 0.5946], ["C", "2a", 0.0874, 0.8897, 0.3939], ["C", "2a", 0.1381, 0.7039, 0.3358], ["C", "2a", 0.1322, 0.0607, 0.7131], ["C", "2a", 0.1753, 0.9664, 0.0923], ["C", "2a", 0.1821, 0.2378, 0.6449], ["C", "2a", 0.1977, 0.7187, 0.8396], ["C", "2a", 0.2443, 0.3022, 0.2129], ["C", "2a", 0.2892, 0.1185, 0.1504], ["C", "2a", 0.3453, 0.2531, 0.6139], ["C", "2a", 0.4515, 0.0722, 0.8901], ["H", "2a", 0.0742, 0.3848, 0.9463], ["H", "2a", 0.109, 0.5402, 0.5439], ["H", "2a", 0.1708, 1.0226, 0.4317], ["H", "2a", 0.211, 0.821, 0.0443], ["H", "2a", 0.2626, 0.6912, 0.3303], ["H", "2a", 0.3363, 0.4119, 0.2589], ["H", "2a", 0.3805, 0.2315, 0.8977], ["H", "2a", 0.4141, 0.0939, 0.1473], ["H", "2a", 0.4499, 0.947, 0.9566], ["H", "2a", 0.4267, 0.6216, 0.1135], ["O", "2a", 0.3027, 0.5985, 0.8935], ["O", "2a", 0.3962, 0.9552, 0.7874], ["N", "2a", 0.2366, 0.9072, 0.777], ["F", "2a", 0.3409, 0.3913, 0.5246], ["F", "2a", 0.3997, 0.0384, 0.5874], ["F", "2a", 0.4573, 0.3529, 0.6898]], "relaxed_in": "r²SCAN+rVV10", "starting_structure": "a measured one from the Crystallography Open Database"}, "values": {"refractive_index_at_long_wavelengths": 1.83, "electronic_permittivity": 3.35, "refractive_index_at_589_nm": 1.91, "refractive_index_at_589_nm_by_polarisation": {"perpendicular to the ab plane": 1.78, "along b": 1.95, "along a": 2.0}, "birefringence_at_long_wavelengths": 0.196, "birefringence_at_589_nm": 0.215, "abbe_number": 13, "onset_of_direct_absorption_at_1_per_μm_eV": 3.68, "onset_above_band_gap_eV": 0.01, "onset_of_direct_absorption_at_10_per_μm_eV": 3.86, "direct_absorption_at_589_nm_per_μm": 0, "efficiency_of_an_ideal_solar_cell_0.5_μm_thick_by_direct_absorption_percent": 0.6}, "ground_state": {"method": "r²SCAN+rVV10", "program": "dft", "energy_above_hull_meV_per_atom": 326, "magnetic_order": "none"}, "notes_on_the_results": {"notes": ["Every transition is moved up by 0.66 eV, which makes the least direct gap 3.68 eV, as in HSE06. That is also its band gap, to within 0.02 eV.", "The transition across r²SCAN+rVV10's least direct gap, at the zone-boundary point k = (0.5, 0, 0), is weak: its Kane energy 2|p|²/m is 0.75 eV, as a mean over polarisations. The first transition at that point whose mean Kane energy is 1 eV or more lies 0.27 eV higher.", "Some polarisation reaches 1 per μm at 3.68 eV, and at 3.98 eV all of them do, a spread of 0.31 eV. The first polarisation lies at 6° from c and the last at 24° from a, 82° apart.", "Up to 11 eV, the mean ε₂, smoothed by 0.1 eV, has peaks of 5.0 at 4.1 eV, 5.7 at 5.0 eV, 2.8 at 5.4 eV and 2.0 at 6.5 eV."]}, "run_times": {"this_property": ["HSE06 single point with band energies (62 atoms, 18 k-points, bands at 7 k-points): 59 s on 32 vCPUs (Intel Xeon).", "r²SCAN+rVV10 single point with independent-particle optics (62 atoms, 36 k-points, 18-point k-mesh for the optics, 254 bands, k·p interpolation between the k-points): 30 s on 16 vCPUs (AMD EPYC).", "r²SCAN+rVV10 single point with independent-particle optics (62 atoms, 36 k-points, 1 k-point for the optics, 86 empty bands): 42 s on 16 vCPUs (Intel Xeon).", "Together these used 51 vCPU-minutes."]}}